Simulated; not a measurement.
{"formula": "InSb2Se4Br", "space_group": "C2/m", "property": "relaxed structure and ground state", "method": {"name": "PBE0", "program": "dft", "in_general": "The crystal is relaxed with density functional theory in a plane-wave PAW code, using PBE0, a hybrid functional with a quarter of exact exchange, with spin. DFT starts from a learned potential's guess (PET-MAD or PET-OMat) where that lies near the starting structure, and from the starting structure too where the guess goes far. A few collinear magnetic orders are tried wherever a moment survives, and the relaxation keeps the starting symmetry unless such an order lowers it. All this is at 0 K, for perfectly ordered crystals, without zero-point energy, spin–orbit coupling, a Hubbard U or long-range dispersion forces. Here r²SCAN relaxes each crystal first and searches its magnetic orders. PBE0 then relaxes it again on a coarser k-mesh, and its energy is corrected to the usual mesh by the change that r²SCAN shows between the two. In HSE06, where we tested it, that leaves an error of about 2 meV per atom in an insulator, and up to 20 in a metal. Where both functionals give a crystal no moments and a gap of over 0.15 eV, and r²SCAN shows that the coarser mesh displaces its structure, that is corrected in the same way."}, "values": {"volume_Å3_per_atom": 29.04, "density_g_per_cm3": 5.39, "formation_energy_eV_per_atom": -0.475, "band_gap_eV": 2.28, "least_direct_gap_eV": 2.31, "magnetic_order": "none"}, "structure": {"cell": {"a": 21.501, "b": 4.004, "c": 12.511, "beta": 120.38}, "sites": [["In", "4i", 0.1654, 0, 0.4368], ["Sb", "4i", 0.2059, 0, 0.0888], ["Sb", "4i", 0.4549, 0, 0.218], ["Se", "4i", 0.0371, 0, 0.2134], ["Se", "4i", 0.1792, 0, 0.8636], ["Se", "4i", 0.2885, 0, 0.6531], ["Se", "4i", 0.3974, 0, 0.9778], ["Br", "4i", 0.394, 0, 0.479]], "relaxed_in": "PBE0", "starting_structure": "a measured one from the Crystallography Open Database", "before_relaxation": {"space_group": "C2/m", "cell": {"a": 20.772, "b": 4.002, "c": 11.939, "beta": 118.14}, "sites": [["In", "4i", 0.1627, 0, 0.44], ["Sb", "4i", 0.2023, 0, 0.092], ["Sb", "4i", 0.4529, 0, 0.2226], ["Se", "4i", 0.0384, 0, 0.2147], ["Se", "4i", 0.1798, 0, 0.859], ["Se", "4i", 0.2879, 0, 0.6554], ["Se", "4i", 0.4028, 0, 0.9772], ["Br", "4i", 0.3956, 0, 0.4654]]}}, "measured": ["Measured at an unlisted temperature: a = 20.772 Å, b = 4.002 Å, c = 11.939 Å and β = 118.14° (Wang and Hwu, Chemistry of Materials, 2007; COD 4001461). The relaxed volume is 6.2% larger. In the measured cell, the relaxed fractional coordinates put every atom within 0.18 Å of its measured place."], "notes_on_the_results": {"notes": ["Relaxed InSb₂Se₄Br: space group C2/m, 16 atoms in the primitive cell, 29.04 Å³ per atom, 5.39 g/cm³", "Neighbours: In has 4 Se (1 at 2.66, 2 at 2.72 and 1 at 2.76 Å) and 2 Br at 2.85 Å [InSe₄Br₂ octahedron, angles 88 to 95°]. Sb1 has 5 Se (1 at 2.58, 2 at 2.79 and 2 at 3.00 Å). Sb2 has 5 Se (1 at 2.61, 2 at 2.69 and 2 at 3.22 Å). Se1 has 2 Sb at 2.69 Å and 1 In at 2.76 Å. Se2 has 5 Sb (1 at 2.58, 2 at 3.00 and 2 at 3.22 Å). Se3 has 3 In (1 at 2.66 and 2 at 2.72 Å). Se4 has 3 Sb (1 at 2.61 and 2 at 2.79 Å). Br has 2 In at 2.85 Å (89° apart). The shortest Sb–Br distance is 3.53 Å and In–In 3.73 Å.", "The strongest bonds, judged by their lengths, form layers, and the shortest contact between those is Se–Se at 3.52 Å.", "Formation energy: −0.475 eV per atom, from tetragonal In (space group I4/mmm), rhombohedral Sb (space group R-3m), trigonal Se (space group P3_121) and solid Br₂ (space group Cmce).", "Magnetism: no moments.", "r²SCAN had relaxed the crystal to 28.83 Å³ per atom.", "Band gap (PBE0): 2.28 eV, indirect, from a point near k = (0.5, 0, 0.03) to a point near k = (0.67, 0, −0.5). At their nearest, the two edges' k-points lie 0.28 Å⁻¹ apart. The least direct gap is 2.31 eV, at a point near k = (0.5, 0, 0.03). On this structure r²SCAN's gap is 1.37 eV, and its least direct gap is 1.41 eV. Here k is in the reciprocal axes of the conventional cell."]}, "run_times": {"this_calculation": ["r²SCAN single point, 2 runs (16 atoms): 16 s (15 k-points) and 49 s (24 k-points, spin-polarised) on 4 vCPUs (Intel Xeon).", "r²SCAN single point (16 atoms, 120 k-points): 14 s on 16 vCPUs (Intel Xeon).", "r²SCAN relaxation, 2 runs (16 atoms): 13 s (81 k-points, 6 steps) and 18 s (24 k-points, 10 steps) on 16 vCPUs (AMD EPYC).", "PBE0 relaxation (16 atoms, 15 k-points, 8 steps): 87 s on 16 vCPUs (AMD EPYC).", "r²SCAN single point with band energies, 2 runs (16 atoms, 24 k-points): 16 s (bands at 65 k-points) and 21 s (bands at 33 k-points) on 16 vCPUs (Intel Xeon).", "r²SCAN single point with band energies (16 atoms, 24 k-points, bands at 11 k-points): 21 s on 4 vCPUs (Intel Xeon).", "PBE0 single point with band energies (16 atoms, 48 k-points, bands at 4 k-points): 62 s on 32 vCPUs (Intel Xeon).", "Together these used 84 vCPU-minutes."]}}